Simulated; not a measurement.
{"material": "R-3m PtCoO₂(01-12) on P6₃/mmc MnAs(10-10)", "family": "joints between two conductors", "design": {"substrate": "MnAs", "film": "PtCoO2", "fit": 1}, "method": "One abrupt interface between two stoichiometric slabs in vacuum, at 0 K, with the film strained to the substrate. Indices are on the axes of each space group's standard setting. Each crystal was relaxed beforehand in r²SCAN+rVV10 in VASP. The learned potential PET-MAD ranked its faces and endings, and with D3 chose the arrangement, and but for magnetic metals and some other magnets set the film's thinning and inner displacements and each slab's far face, which DFT holds as they are. r²SCAN+rVV10 in our DFT code (PAW, 480 eV, dipole correction) relaxed up to 6 Å on each side of the interface, and the same atoms of each slab alone, for up to three pairs of endings. The values are those of the pair with the highest work of separation less the cost of its two cuts, which is the potential's less what the bare slabs gain in DFT.", "check_against_measurements": {"summary": "The works were compared with published values for 30 pairs. The 6 pairs of solid elements, whose values rest on estimated surface energies, were 0.27 J/m² off (root mean square), but the 24 of a metal on a carbide, nitride or boride, mostly measured as liquid drops and then raised by 28% (the median by which the solid metals' calculated surface energies exceed their liquids' measured surface tensions), were 1.3 J/m² too high on average, and their differences hardly beat predicting none (1.15 against 1.26 J/m²). The work functions of 41 faces, nearly all of elements, were 0.31 eV off, and 0.11 eV too low on average. Works between other compounds, and the distance, are unchecked. About a fifth of the library was added after this comparison: most of its magnets, ordered alloys and semimetals, every crystal of over 24 atoms, and those with Pr, Nd or a noble gas.", "properties": {"work of separation": {"bar": "missed, with an error in a change of 1.18 J/m², against a bar of 0.45 and 1.44 for predicting no change", "least_change_taken_as_resolved": "1.45 J/m²"}, "contact potential": {"bar": "missed, with an error in a change of 0.41 eV, against a bar of 0.30 and 0.82 for predicting no change", "least_change_taken_as_resolved": "0.45 eV"}}}, "warnings": ["r²SCAN often makes a magnetic metal's moments too large, as it may MnAs's.", "Nothing tests how far the two crystals would react in time, or whether this interface could be grown. Other faces, endings or oxygen contents can give very different values."], "caution": "Some of these results are doubtful; see the notes after them.", "substrate": {"formula": "MnAs", "space_group": "P6_3/mmc", "lattice_lengths_A": [3.736, 3.736, 5.686], "face": "(10-10)", "cells_in_the_ending": 1, "outer_planes_before_relaxing": "As, Mn₂ at 1.1 Å, As at 2.2 Å", "on_the_relaxed_bare_face": "each element's outermost atom lies at a depth of 0.0 Å for As and 1.1 Å for Mn", "bare_work_function_eV": 4.9}, "film": {"formula": "PtCoO2", "space_group": "R-3m", "lattice_lengths_A": [2.815, 2.815, 17.819], "face": "(01-12)", "cells_in_the_ending": 1, "outer_planes_before_relaxing": "O, PtCo at 0.5 Å, O at 1.1 Å, O at 2.4 Å", "on_the_relaxed_bare_face": "each element's outermost atom lies at a depth of 0.0 Å for O, 0.5 Å for Co and 0.6 Å for Pt", "note": "The lattice lengths are the unstrained crystal's, and the bare levels the strained film's.", "bare_work_function_eV": 5.01}, "fit": "5 cells of PtCoO₂(01-12) on 4 of MnAs(10-10), with [20-2-1] along [1-21-3], in 85.0 Å² and 164 atoms; the film is strained by +1.4% and −3.3% in the plane and +0.8% along its normal", "values": {"work_of_separation_J_per_m2": 1.51, "shortest_distance_across_A": 2.13, "contact_potential_eV": 0.1}, "standard_errors": {}, "definitions": {"work_of_separation_J_per_m2": "The energy to part the interface into two relaxed slabs, with the film still strained.", "shortest_distance_across_A": "The shortest distance between an atom of the substrate and one of the film.", "contact_potential_eV": "The film's work function less the substrate's, on the bare faces that join."}, "search": ["the learned potential PET-MAD, with D3's dispersion, relaxed 32 placings, and has a work of separation of 1.48 J/m² for this one", "MnAs ends, before relaxing and in one cell of its face, in As, Mn₂ at 1.1 Å, As at 2.2 Å", "PtCoO₂ ends, before relaxing and in one cell of its face, in O, PtCo at 0.5 Å, O at 1.1 Å, O at 2.4 Å", "the potential has no spin, and was given V in place of Mn", "in the search, magnetic MnAs kept its bulk's structure throughout"], "other_endings": [], "bonding": "shortest distance across 2.13 Å (O–Mn, the film's atom first); contacts within 1.17 times their covalent radii and 0.7 Å of both atoms' shortest: O–Mn 5.9 per nm² at 2.13–2.37 Å, Co–As 3.5 per nm² at 2.26–2.68 Å, Pt–As 3.5 per nm² at 2.36–2.51 Å, Pt–Mn 5.9 per nm² at 2.79–3.07 Å, Co–Mn 2.4 per nm² at 2.81–3.02 Å", "magnetism": ["bulk MnAs is ferromagnetic, with 3.8 µB on Mn and 3.6 µB for each formula unit, which came lowest from 6 collinear starts in VASP's r²SCAN before it was relaxed, by 61 meV for each magnetic atom; longer and non-collinear orders weren't tried, and the real crystal's may differ", "in our DFT code's spheres, which differ from VASP's, its magnetic atoms nearest the interface have 3.3 to 3.9 µB on Mn, against 3.8 µB on Mn at the bare face; inside the slab they have 3.7 µB on Mn", "with spins started as in the bulk, the joined cell has 116.6 µB, and its parts 118.7"], "moments_of_the_structures_atoms_bohr_magnetons": [-0.25, 3.87, 3.87, -0.16, -0.18, 3.68, 3.67, -0.17, -0.16, 3.65, 3.64, -0.16, -0.13, 3.54, 3.54, -0.13, -0.25, 3.87, 3.87, -0.16, -0.18, 3.67, 3.68, -0.17, -0.16, 3.66, 3.66, -0.22, -0.18, 3.87, 3.37, -0.13, -0.25, 3.87, 3.87, -0.16, -0.18, 3.67, 3.68, -0.17, -0.16, 3.69, 3.65, -0.21, -0.19, 3.6, 3.46, -0.13, -0.25, 3.87, 3.87, -0.16, -0.18, 3.68, 3.67, -0.17, -0.16, 3.63, 3.59, -0.15, -0.13, 3.32, 3.65, -0.1, 0.0, -0.04, -0.01, 0.0, -0.02, 0.0, -0.0, -0.0, -0.0, 0.0, -0.01, -0.0, -0.0, -0.0, -0.0, -0.05, 0.01, -0.65, 0.02, 0.05, -0.0, 0.04, -0.01, 0.0, 0.02, 0.01, -0.02, 0.0, 0.0, 0.0, -0.03, 0.0, 0.0, 0.0, -0.03, 0.03, 0.01, 0.45, 0.01, 0.0, 0.0, 0.0, 0.01, -0.0, 0.0, -0.01, -0.01, -0.0, -0.0, -0.0, 0.0, 0.0, 0.0, -0.0, 0.01, 0.01, -0.02, 0.09, 0.04, 0.05, 0.0, -0.04, -0.02, -0.0, -0.02, 0.0, 0.01, 0.0, -0.0, 0.0, -0.01, -0.0, -0.0, 0.0, -0.02, -0.06, 0.01, -0.59, 0.02, 0.04, -0.0, 0.03, 0.01, -0.0, 0.02, 0.0, -0.02, 0.0, 0.0, -0.0, -0.01, 0.0, 0.0, -0.0, -0.0, 0.0, 0.01, 0.05, 0.03, 0.03], "structure": {"cell_A": [[3.736, 5.686, 0.0], [-11.208, 5.686, 0.0], [0.0, 0.0, 38.4]], "symbols": "As Mn Mn As As Mn Mn As As Mn Mn As As Mn Mn As As Mn Mn As As Mn Mn As As Mn Mn As As Mn Mn As As Mn Mn As As Mn Mn As As Mn Mn As As Mn Mn As As Mn Mn As As Mn Mn As As Mn Mn As As Mn Mn As O Co Pt O O Co Pt O O Co Pt O O Co Pt O O Co Pt O O Co Pt O O Co Pt O O Co Pt O O Co Pt O O Co Pt O O Co Pt O O Co Pt O O Co Pt O O Co Pt O O Co Pt O O Co Pt O O Co Pt O O Co Pt O O Co Pt O O Co Pt O O Co Pt O O Co Pt O O Co Pt O O Co Pt O O Co Pt O", "substrate_atoms": 64, "positions_from_the_learned_potential_A": [[-7.47, 7.11, 7.27], [-5.6, 5.69, 8.35], [-5.6, 8.53, 8.35], [-7.47, 4.26, 9.43], [-5.6, 7.11, 10.51], [-7.47, 5.69, 11.58], [-7.47, 8.53, 11.58], [-5.6, 9.95, 12.66], [-7.47, 7.11, 13.74], [-5.6, 5.69, 14.82], [-5.6, 8.53, 14.82], [-7.47, 4.26, 15.9], [-5.6, 7.11, 16.98], [-7.47, 5.69, 18.06], [-7.47, 8.53, 18.06], [-5.6, 9.95, 19.13], [-3.74, 7.11, 7.27], [-1.87, 5.69, 8.35], [-5.6, 2.84, 8.35], [-3.74, 4.26, 9.43], [-1.87, 7.11, 10.51], [-3.74, 5.69, 11.58], [-3.74, 8.53, 11.58], [-5.6, 4.26, 12.66], [-3.74, 7.11, 13.74], [-1.87, 5.69, 14.82], [-5.6, 2.84, 14.82], [-3.74, 4.26, 15.9], [-1.87, 7.11, 16.98], [-3.74, 5.69, 18.06], [-3.74, 8.53, 18.06], [-5.6, 4.26, 19.13], [0.0, 1.42, 7.27], [-9.34, 5.69, 8.35], [-9.34, 8.53, 8.35], [-7.47, 9.95, 9.43], [-9.34, 7.11, 10.51], [-11.21, 5.69, 11.58], [0.0, 2.84, 11.58], [1.87, 4.26, 12.66], [0.0, 1.42, 13.74], [-9.34, 5.69, 14.82], [-9.34, 8.53, 14.82], [-7.47, 9.95, 15.9], [-9.34, 7.11, 16.98], [0.0, 0.0, 18.06], [0.0, 2.84, 18.06], [1.87, 4.26, 19.13], [0.0, 7.11, 7.27], [1.87, 5.69, 8.35], [-1.87, 2.84, 8.35], [-0.0, 4.26, 9.43], [-1.87, 1.42, 10.51], [0.0, 5.69, 11.58], [-3.74, 2.84, 11.58], [-1.87, 4.26, 12.66], [0.0, 7.11, 13.74], [1.87, 5.69, 14.82], [-1.87, 2.84, 14.82], [-0.0, 4.26, 15.9], [-1.87, 1.42, 16.98], [0.0, 5.69, 18.06], [-3.74, 2.84, 18.06], [-1.87, 4.26, 19.13], [-2.16, 2.51, 31.13], [-0.49, 1.98, 30.61], [-0.01, 7.17, 30.57], [-0.17, 3.81, 30.15], [-0.81, 1.76, 28.8], [-0.57, 3.55, 28.29], [1.3, 6.39, 28.24], [1.16, 3.06, 27.74], [-0.99, 3.27, 26.46], [0.75, 2.78, 25.92], [-2.62, 2.22, 25.92], [0.99, 4.57, 25.38], [0.34, 2.53, 24.08], [0.58, 4.32, 23.54], [-1.28, 1.47, 23.54], [0.83, 6.11, 22.99], [0.19, 4.06, 21.69], [0.43, 5.86, 21.06], [-1.43, 2.93, 21.11], [-3.13, 1.94, 20.4], [-3.66, 4.78, 31.13], [-1.98, 4.25, 30.61], [-5.24, 3.75, 30.57], [-1.67, 6.09, 30.15], [-2.3, 4.04, 28.8], [-2.06, 5.82, 28.29], [-3.93, 2.98, 28.24], [-0.33, 5.33, 27.74], [-2.48, 5.55, 26.46], [-0.75, 5.06, 25.92], [-4.11, 4.49, 25.92], [-0.5, 6.84, 25.37], [-1.15, 4.8, 24.08], [-0.9, 6.58, 23.53], [-2.77, 3.73, 23.58], [-4.39, 2.67, 23.03], [-1.28, 6.35, 21.64], [-4.75, 2.45, 21.19], [-2.92, 5.32, 21.23], [-4.53, 4.25, 20.94], [-5.15, 7.05, 31.13], [-3.48, 6.53, 30.61], [-6.74, 6.03, 30.57], [-3.16, 8.36, 30.15], [-3.8, 6.31, 28.8], [-3.56, 8.1, 28.29], [-5.43, 5.25, 28.24], [-1.83, 7.61, 27.74], [-3.97, 7.82, 26.46], [-2.24, 7.33, 25.92], [-5.61, 6.77, 25.92], [-5.73, 3.43, 25.39], [-2.63, 7.07, 24.09], [-6.13, 3.17, 23.56], [-4.26, 6.02, 23.59], [-5.9, 4.97, 23.12], [-2.78, 8.6, 21.71], [-6.27, 4.75, 21.26], [-4.41, 7.54, 21.1], [-6.05, 6.5, 20.65], [-6.65, 9.33, 31.13], [-4.97, 8.8, 30.61], [-8.23, 8.3, 30.57], [-8.39, 4.95, 30.15], [-5.29, 8.59, 28.8], [-8.79, 4.69, 28.29], [-6.92, 7.53, 28.24], [-7.06, 4.19, 27.74], [-5.47, 10.1, 26.46], [-7.47, 3.92, 25.92], [-7.1, 9.04, 25.92], [-7.23, 5.71, 25.4], [-4.13, 9.34, 24.1], [-7.64, 5.45, 23.58], [-5.76, 8.27, 23.61], [-7.39, 7.23, 23.04], [-8.03, 5.19, 21.77], [-7.73, 6.98, 21.19], [-5.96, 9.77, 21.39], [-7.53, 8.71, 20.68], [3.07, 5.92, 31.13], [-10.2, 5.39, 30.61], [1.48, 4.89, 30.57], [-9.89, 7.22, 30.15], [-6.79, 10.86, 28.8], [-10.28, 6.96, 28.29], [-8.42, 9.8, 28.24], [-8.55, 6.47, 27.74], [0.51, 1.0, 26.46], [-8.97, 6.2, 25.92], [2.61, 5.63, 25.92], [-8.73, 7.98, 25.39], [-9.38, 5.93, 24.1], [-9.13, 7.71, 23.55], [-7.28, 10.57, 23.63], [2.32, 3.81, 23.11], [-9.51, 7.46, 21.67], [1.96, 3.56, 21.24], [0.1, 0.74, 21.11], [2.19, 5.38, 20.77]], "relaxed_positions_A": [[-7.47, 7.11, 7.27], [-5.6, 5.69, 8.35], [-5.6, 8.53, 8.35], [-7.47, 4.26, 9.43], [-5.6, 7.11, 10.51], [-7.47, 5.69, 11.58], [-7.47, 8.53, 11.58], [-5.6, 9.95, 12.66], [-7.47, 7.11, 13.74], [-5.56, 5.67, 14.79], [-5.63, 8.53, 14.78], [-7.48, 4.25, 15.77], [-5.61, 7.11, 16.91], [-7.35, 5.75, 17.87], [-7.32, 8.56, 18.2], [-5.49, 10.24, 18.68], [-3.74, 7.11, 7.27], [-1.87, 5.69, 8.35], [-5.6, 2.84, 8.35], [-3.74, 4.26, 9.43], [-1.87, 7.11, 10.51], [-3.74, 5.69, 11.58], [-3.74, 8.53, 11.58], [-5.6, 4.26, 12.66], [-3.74, 7.11, 13.74], [-1.91, 5.68, 14.84], [-5.58, 2.83, 14.83], [-3.74, 4.25, 15.95], [-1.9, 7.07, 17.06], [-4.13, 5.88, 18.68], [-3.9, 8.5, 17.92], [-5.79, 3.94, 18.79], [0.0, 1.42, 7.27], [-9.34, 5.69, 8.35], [-9.34, 8.53, 8.35], [-7.47, 9.95, 9.43], [-9.34, 7.11, 10.51], [-11.21, 5.69, 11.58], [0.0, 2.84, 11.58], [1.87, 4.26, 12.66], [0.0, 1.42, 13.74], [-9.37, 5.7, 14.82], [-9.32, 8.52, 14.82], [-7.48, 9.97, 15.9], [-9.38, 7.17, 17.1], [-0.25, 0.06, 18.37], [-0.26, 2.81, 17.97], [1.67, 3.96, 18.64], [0.0, 7.11, 7.27], [1.87, 5.69, 8.35], [-1.87, 2.84, 8.35], [0.0, 4.26, 9.43], [-1.87, 1.42, 10.51], [0.0, 5.69, 11.58], [-3.74, 2.84, 11.58], [-1.87, 4.26, 12.66], [0.0, 7.11, 13.74], [1.87, 5.66, 14.78], [-1.91, 2.84, 14.78], [-0.04, 4.21, 15.77], [-1.9, 1.39, 16.91], [0.08, 5.67, 17.82], [-3.54, 2.83, 18.22], [-1.74, 4.64, 18.94], [-1.81, 2.87, 30.83], [-0.14, 2.34, 30.31], [0.34, 7.53, 30.27], [0.18, 4.18, 29.84], [-0.46, 2.13, 28.5], [-0.21, 3.92, 27.99], [1.65, 6.76, 27.94], [1.52, 3.42, 27.44], [-0.63, 3.64, 26.15], [1.1, 3.15, 25.62], [-2.26, 2.58, 25.62], [1.35, 4.94, 25.08], [0.68, 2.88, 23.79], [0.93, 4.67, 23.23], [-0.96, 1.82, 23.27], [1.18, 6.45, 22.72], [0.5, 4.39, 21.4], [0.73, 6.18, 20.72], [-1.14, 3.25, 20.88], [-2.83, 2.28, 20.17], [-3.3, 5.15, 30.83], [-1.63, 4.62, 30.31], [-4.89, 4.12, 30.27], [-1.31, 6.45, 29.84], [-1.95, 4.4, 28.5], [-1.71, 6.19, 27.99], [-3.58, 3.34, 27.94], [0.02, 5.7, 27.44], [-2.13, 5.91, 26.15], [-0.39, 5.42, 25.62], [-3.76, 4.86, 25.62], [-0.15, 7.21, 25.08], [-0.81, 5.15, 23.79], [-0.55, 6.94, 23.24], [-2.44, 4.08, 23.31], [-4.05, 3.04, 22.76], [-0.96, 6.7, 21.4], [-4.51, 2.81, 20.86], [-2.62, 5.66, 21.07], [-4.21, 4.63, 20.54], [-4.8, 7.42, 30.83], [-3.12, 6.89, 30.31], [-6.38, 6.39, 30.27], [-2.81, 8.73, 29.84], [-3.44, 6.68, 28.5], [-3.2, 8.46, 27.99], [-5.07, 5.62, 27.94], [-1.47, 7.97, 27.44], [-3.62, 8.19, 26.15], [-1.89, 7.7, 25.62], [-5.25, 7.13, 25.62], [-5.38, 3.8, 25.09], [-2.3, 7.42, 23.8], [-5.8, 3.53, 23.27], [-3.95, 6.38, 23.3], [-5.57, 5.33, 22.77], [-2.51, 8.93, 21.47], [-5.97, 5.02, 20.88], [-4.15, 7.85, 20.84], [-5.72, 6.75, 20.2], [-6.29, 9.7, 30.83], [-4.62, 9.17, 30.31], [-7.88, 8.67, 30.27], [-8.04, 5.32, 29.84], [-4.94, 8.95, 28.5], [-8.43, 5.05, 27.99], [-6.57, 7.89, 27.94], [-6.7, 4.56, 27.44], [-5.12, 10.46, 26.15], [-7.12, 4.29, 25.62], [-6.75, 9.41, 25.62], [-6.87, 6.08, 25.09], [-3.81, 9.69, 23.8], [-7.3, 5.8, 23.25], [-5.44, 8.62, 23.3], [-7.05, 7.58, 22.74], [-7.73, 5.49, 21.43], [-7.46, 7.25, 20.77], [-5.66, 10.08, 21.03], [-7.26, 9.02, 20.31], [3.42, 6.28, 30.83], [-9.85, 5.76, 30.31], [1.84, 5.26, 30.27], [-9.53, 7.59, 29.84], [-6.43, 11.23, 28.5], [-9.93, 7.33, 27.99], [-8.06, 10.17, 27.94], [-8.2, 6.83, 27.44], [0.86, 1.37, 26.15], [-8.61, 6.56, 25.62], [2.97, 5.99, 25.62], [-8.37, 8.35, 25.08], [-9.04, 6.29, 23.8], [-8.79, 8.07, 23.23], [-6.94, 10.91, 23.29], [2.66, 4.17, 22.73], [-9.19, 7.79, 21.39], [2.23, 3.9, 20.83], [0.37, 1.05, 20.9], [2.52, 5.71, 20.27]], "largest_force_eV_per_A": 0.487}, "notes_on_the_results": {"warnings": ["Relaxation hadn't settled in the joined cell (0.49 eV/Å)."]}, "run_times": ["structure search with the learned potential PET-MAD and D3 (164 atoms): 292 s on 16 vCPUs (AMD EPYC).", "r²SCAN+rVV10 relaxation of a slab in our DFT code, 3 runs (164 atoms): 3,625 to 4,522 s each on 60 vCPUs (Intel Xeon).", "r²SCAN+rVV10 single point of a slab in our DFT code (164 atoms): 1,714 s on 60 vCPUs (AMD EPYC).", "r²SCAN+rVV10 relaxation of a slab in our DFT code, 2 runs (64 to 100 atoms): 231 to 522 s each on 16 vCPUs (AMD EPYC, Intel Xeon).", "r²SCAN+rVV10 single point of a slab in our DFT code, 2 runs (64 to 100 atoms): 188 to 489 s each on 16 vCPUs (AMD EPYC, Intel Xeon).", "r²SCAN+rVV10 relaxation of a slab in our DFT code, with no result as it stopped with an error, 6 runs: 1,520 to 2,293 s each on 16 vCPUs (AMD EPYC, Intel Xeon)."]}